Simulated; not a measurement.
{"formula": "YScSe2", "space_group": "R3m", "property": "electric field gradients and quadrupole couplings", "method": {"name": "r²SCAN", "program": "dft", "known_error": "In our tests on 74 crystals, 83 quadrupole couplings of various elements lay typically 10% from the measured ones, and within 25% four times in five, though small ones can be far off."}, "notes": ["The gradients are for atoms at rest. Vzz is the tensor's principal value of largest size. A coupling is the size of eQVzz/h, for the isotope's tabulated quadrupole moment Q (Stone, IAEA, INDC(NDS)-0833, 2021). A site's number counts its element's sites in the structure's order."], "caution": "Some of these results are doubtful; see the notes after them.", "values": {"sites": {"Y": {"Vzz_1e21_V_per_m2": -1.25, "asymmetry": 0.0}, "Sc": {"Vzz_1e21_V_per_m2": -0.41, "asymmetry": 0.0, "Vzz_axis": "along c", "isotope": "45Sc", "quadrupole_coupling_size_MHz": 2.18, "highest_NQR_line_MHz": 0.468}, "Se1": {"Vzz_1e21_V_per_m2": 2.04, "asymmetry": 0.0}, "Se2": {"Vzz_1e21_V_per_m2": 0.06, "asymmetry": 0.0}}}, "structure": {"cell": {"a": 3.87, "c": 20.731}, "sites": [["Y", "3a", 0, 0, 0], ["Sc", "3a", 0, 0, 0.1772], ["Se", "3a", 0, 0, 0.4236], ["Se", "3a", 0, 0, 0.585]], "relaxed_in": "r²SCAN", "starting_structure": "a calculated one from the Alexandria database"}, "ground_state": {"method": "r²SCAN", "program": "dft", "energy_above_hull_meV_per_atom": 59, "magnetic_order": "none"}, "notes_on_the_results": {"notes": ["At Y, Se1 and Se2, a coarser mesh of k-points may change the gradient by up to a quarter, or by 0.04 × 10²¹ V/m² where it is small.", "The remaining notes are on the crystal's structure and ground state.", "Another structure of this formula, one from Alexandria in space group R3m too but with its atoms arranged differently, lies 46 meV per atom below the crystal."]}, "run_times": {"this_property": ["r²SCAN single point with electric field gradients (4 atoms, 13,500 k-points): 32 s on 16 vCPUs (AMD EPYC).", "r²SCAN single point with electric field gradients (4 atoms, 4,624 k-points): 47 s on 4 vCPUs (AMD EPYC).", "Together these used 12 vCPU-minutes."]}}